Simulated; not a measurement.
{"material": "amorphous SiO₂/largely crystalline HfO₂ with an oxide layer of 50% Be and 50% Ho, at 10.9×10¹⁴ cations/cm²", "family": "thinner and thicker dipole layers between amorphous silica and largely crystalline hafnia", "design": {"dopant": "Ho", "codopant": "Be", "share": 50, "cations": 12}, "added_cations_1e14_per_cm2": {"Be": 5.44, "Ho": 5.44}, "method": "Learned potentials made this structure. NEP89 quenched the two films, and PET-MAD relaxed them, and then, with every mass set to 25 u, melted the middle of the stack at 5000 K, held it at 3200 K for 4.5 ps, cooled it to 1400 K in 9 ps and then to 100 K, and relaxed it. r²SCAN in our DFT code at 500 eV (PAW, Γ point, dipole correction) then relaxed it for up to 12 steps, towards 0.12 eV/Å. Atoms tagged 0 stayed where the potentials put them, and those tagged 2 moved as one body. The undoped stacks' and crystalline oxides' values were calculated beforehand in our DFT code, with the same PAW files. A threshold shift is the vacuum step of a blank, which is the same stack with a layer of HfO₂, less this stack's. The learned potential is poor for open 4f shells, so it melted Y in place of Ho, and only the DFT relaxation tells the two apart. There Ho is trivalent, with its 4f electrons held in the core, so their levels are left out of the gap. The blank's layer has as many cations as this one. What HSE06 adds to the blank is taken from a blank with eight. No cell was tested for whether bonds still join the silica to the hafnia.", "check_against_measurements": "At this dose the method failed its check. With La, Al and Y, mean shifts from the blank were 0.37 V off, where predicting no shift gives 0.29, though the three came out in the measured order. From the stack with no layer, which wasn't the check's zero, they were 0.20 V off. The measured values were interpolated or scaled from other doses, and the other elements and quantities are unchecked at this one. No measured shift was compared for Be. No measured shift was compared for Ho.", "limits": "There is no silicon channel, gate metal or fixed charge, and the layer was put at the interface by hand. The potentials have no explicit long-range electrostatics. PET-MAD's energies favour large dipoles more than r²SCAN's do, so it probably exaggerates differences between layers. The slab's free faces can set its gap. The melt's height is fixed by an assumed volume for each oxide, which the added thickness mostly repeats.", "note": "This is one small glass. Its step scatters from glass to glass by 0.6 to 1.2 V, depending on the layer, so only the mean of many is a prediction. A state's shares are as our DFT code divides it among the atoms, and another division would give other shares.", "caution": "Some of these results are doubtful; see the notes after them.", "zero_of_the_shifts": "The blank only adds HfO₂ to HfO₂, which should shift nothing, yet its vacuum step lies 0.41 ± 0.05 V from that of the stack with no layer, for an unknown cause. So the zero of these shifts is unsure by about that much, and those from the blank were mostly more negative than the measured ones. This layer's mean shift is negative from the blank and positive from the stack with no layer, so the calculation doesn't show which way it moves a threshold.", "threshold_shift_of_all_cells_V": {"mean": -0.375, "standard_error": 0.075, "cells": 128, "mean_from_the_stack_with_no_layer": 0.035}, "r2SCAN": {"vacuum_step_hafnia_less_silica_eV": -1.209, "slab_gap_eV": 4.269, "highest_filled_state_shares": {"Si": 0.01, "O": 0.95, "Hf": 0.01, "Ho": 0.01, "Be": 0.02}, "lowest_empty_state_shares": {"Si": 0.0, "O": 0.4, "Hf": 0.6, "Ho": 0.0, "Be": 0.0}, "threshold_shift_V": -0.511, "largest_force_left_eV_per_angstrom": 0.187, "dopants": {"Be": {"effective_coordination_number": 3.24, "oxygen_bond_angstrom": 1.585, "share_of_its_oxygens_on_Si": 0.32, "share_of_its_oxygens_on_Hf": 0.53}, "Ho": {"effective_coordination_number": 5.11, "oxygen_bond_angstrom": 2.237, "share_of_its_oxygens_on_Si": 0.4, "share_of_its_oxygens_on_Hf": 0.56}}, "Si_O_Si_bridges": 41, "oxygens_on_one_Si": 14, "O_O_bonds": 0}, "structure_from_the_learned_potentials": {"cell_angstrom": [10.5, 10.5, 30.0], "elements": "Si O O Si Si O O O O Si O O O Si O Si O Si O O O O Si O Si Si Si Si O O Si O O O Si Si Si Si O O O O Si O O O Si O O O O O O O O Si O O O O O O O O O Si O Si O Si O Si O O O Hf O O Hf O Hf Hf Hf O O Hf Hf O Hf O O O Hf O Hf O O O O O Hf Hf O O Hf O Hf O O O O O O Hf Hf O O Hf O O O O O Hf O Hf O O O Hf O Hf O O O Hf Hf O O Hf O O O O Ho Ho Be O O O Ho O O O Be Be O Ho O Ho Be O O Be O Be O O O O Ho", "tags": "011110101110101011011100011100110011010010000101001111111101111000100001212211212121211222211211112122212211112111122122121122222212211212112121111111111111111111111111111", "positions_angstrom": [[6.169, 8.598, 8.84], [1.102, 10.096, 11.736], [9.573, 3.125, 10.076], [10.062, 9.921, 11.259], [9.728, 6.399, 12.015], [3.147, 6.063, 7.081], [2.295, 8.551, 13.635], [7.966, 6.501, 6.338], [5.452, 8.123, 10.235], [7.849, 9.22, 13.459], [6.518, 2.128, 16.039], [3.481, 0.656, 8.501], [6.079, 4.53, 13.623], [1.668, 5.991, 7.771], [2.246, 2.9, 15.822], [1.436, 3.488, 6.472], [4.882, 4.087, 11.098], [3.328, 3.704, 10.96], [7.749, 8.847, 9.032], [6.676, 5.804, 17.252], [5.025, 1.201, 10.515], [4.756, 7.448, 13.044], [9.06, 3.06, 6.818], [9.16, 4.525, 7.462], [2.323, 1.757, 8.688], [8.936, 3.45, 11.532], [6.116, 4.626, 12.006], [2.056, 6.62, 10.829], [2.502, 4.258, 5.459], [5.231, 5.897, 5.681], [8.904, 7.92, 9.689], [9.698, 4.803, 11.934], [0.892, 1.212, 9.21], [1.892, 6.64, 9.251], [5.78, 7.66, 11.784], [8.133, 5.66, 17.966], [6.396, 6.218, 6.825], [2.426, 9.259, 12.162], [6.425, 4.864, 7.762], [9.197, 1.808, 7.851], [6.812, 8.794, 12.285], [5.918, 7.503, 7.681], [6.14, 3.351, 7.185], [2.119, 2.193, 7.136], [5.834, 2.175, 8.255], [2.895, 3.045, 9.536], [3.899, 4.96, 6.108], [3.62, 10.319, 12.178], [10.445, 3.09, 5.877], [4.702, 3.563, 6.436], [2.842, 7.992, 11.193], [3.062, 2.456, 11.995], [0.685, 6.862, 11.592], [9.225, 2.447, 12.766], [7.338, 3.652, 11.502], [4.294, 1.273, 11.986], [2.563, 5.121, 11.265], [9.323, 0.674, 10.494], [7.493, 2.953, 6.303], [6.364, 6.154, 11.58], [9.286, 9.393, 12.591], [10.155, 8.862, 10.02], [7.64, 5.798, 19.535], [9.209, 6.753, 8.669], [0.376, 6.528, 6.85], [5.028, 0.92, 8.919], [9.618, 6.759, 13.565], [9.854, 1.72, 9.333], [5.696, 10.062, 8.419], [9.309, 6.097, 7.221], [1.32, 4.409, 7.832], [10.199, 6.015, 14.867], [7.418, 10.198, 22.723], [5.649, 1.174, 20.739], [2.165, 2.462, 24.489], [5.669, 3.833, 23.014], [0.816, 8.026, 18.49], [2.231, 6.335, 20.727], [3.92, 6.417, 24.116], [5.55, 6.493, 20.649], [2.168, 3.832, 23.016], [7.685, 8.359, 16.676], [9.168, 9.084, 23.016], [1.433, 5.556, 17.431], [5.671, 5.272, 24.54], [7.318, 7.647, 20.422], [0.475, 7.469, 20.397], [7.417, 7.672, 22.532], [0.42, 6.419, 24.116], [0.416, 7.671, 22.532], [9.168, 7.713, 24.49], [2.125, 8.837, 20.804], [2.518, 4.887, 15.903], [5.67, 0.022, 24.539], [5.146, 2.715, 17.167], [9.079, 9.703, 16.59], [0.654, 3.283, 18.932], [9.163, 8.375, 20.841], [2.165, 7.712, 24.491], [4.528, 1.157, 18.368], [2.168, 9.083, 23.018], [7.42, 6.418, 24.116], [3.913, 7.671, 22.533], [2.848, 9.054, 16.636], [0.418, 1.169, 24.114], [0.418, 10.196, 22.726], [0.64, 2.008, 20.448], [6.442, 3.379, 18.557], [1.118, 0.605, 17.059], [3.805, 6.213, 18.805], [0.414, 2.42, 22.53], [9.012, 6.958, 17.565], [7.539, 0.977, 19.0], [2.059, 4.917, 19.315], [7.236, 2.487, 20.287], [9.168, 0.022, 24.54], [3.912, 2.42, 22.53], [5.825, 10.284, 19.258], [0.42, 4.948, 22.727], [2.169, 0.021, 24.54], [2.243, 3.551, 20.938], [5.666, 2.463, 24.485], [4.498, 4.454, 16.325], [5.476, 5.141, 19.166], [2.171, 5.27, 24.541], [3.919, 1.169, 24.114], [9.166, 2.463, 24.485], [3.919, 4.947, 22.726], [5.666, 7.713, 24.488], [9.169, 3.834, 23.014], [9.15, 3.259, 20.608], [7.419, 1.17, 24.113], [3.918, 10.196, 22.726], [7.11, 8.731, 18.712], [2.429, 1.05, 20.233], [5.668, 9.084, 23.015], [3.944, 2.295, 20.371], [7.414, 2.423, 22.529], [3.817, 3.708, 18.886], [3.834, 7.607, 20.364], [9.17, 5.272, 24.54], [10.415, 0.519, 19.474], [7.419, 4.949, 22.724], [8.972, 4.259, 17.923], [0.473, 2.701, 14.075], [1.103, 9.329, 15.444], [0.378, 6.948, 17.399], [8.638, 7.114, 11.079], [9.636, 2.563, 15.84], [5.638, 3.778, 20.866], [7.142, 2.15, 13.987], [3.426, 6.396, 14.909], [0.329, 7.197, 15.801], [9.009, 5.143, 15.517], [4.233, 8.626, 17.111], [1.743, 1.449, 15.948], [5.584, 8.221, 16.445], [5.602, 6.151, 15.143], [7.636, 0.127, 14.139], [2.042, 9.942, 18.648], [9.879, 4.189, 19.348], [1.316, 0.837, 14.575], [7.685, 8.067, 14.663], [9.256, 3.91, 16.384], [5.721, 8.982, 20.896], [3.432, 7.493, 13.834], [0.917, 4.938, 14.534], [4.207, 8.96, 18.784], [5.319, 1.658, 13.106], [0.009, 5.599, 19.776], [9.435, 1.047, 17.54]]}, "structure_after_r2SCAN": {"cell_angstrom": [10.5, 10.5, 30.0], "elements": "Si O O Si Si O O O O Si O O O Si O Si O Si O O O O Si O Si Si Si Si O O Si O O O Si Si Si Si O O O O Si O O O Si O O O O O O O O Si O O O O O O O O O Si O Si O Si O Si O O O Hf O O Hf O Hf Hf Hf O O Hf Hf O Hf O O O Hf O Hf O O O O O Hf Hf O O Hf O Hf O O O O O O Hf Hf O O Hf O O O O O Hf O Hf O O O Hf O Hf O O O Hf Hf O O Hf O O O O Ho Ho Be O O O Ho O O O Be Be O Ho O Ho Be O O Be O Be O O O O Ho", "tags": "011110101110101011011100011100110011010010000101001111111101111000100001212211212121211222211211112122212211112111122122121122222212211212112121111111111111111111111111111", "positions_angstrom": [[6.169, 8.598, 8.84], [1.11, 10.131, 11.685], [9.592, 3.126, 10.102], [10.063, 9.935, 11.244], [9.785, 6.378, 12.031], [3.147, 6.063, 7.081], [2.321, 8.708, 13.627], [7.966, 6.501, 6.338], [5.42, 8.171, 10.221], [7.864, 9.276, 13.418], [6.312, 2.22, 15.939], [3.481, 0.656, 8.501], [6.091, 4.634, 13.623], [1.668, 5.991, 7.771], [2.924, 3.031, 16.09], [1.436, 3.488, 6.472], [4.915, 4.12, 11.088], [3.366, 3.726, 10.925], [7.749, 8.847, 9.032], [7.008, 6.271, 17.009], [5.063, 1.239, 10.498], [4.816, 7.662, 13.063], [9.06, 3.06, 6.818], [9.16, 4.525, 7.462], [2.323, 1.757, 8.688], [8.934, 3.47, 11.544], [6.118, 4.711, 12.006], [2.094, 6.626, 10.818], [2.502, 4.258, 5.459], [5.231, 5.897, 5.681], [8.892, 7.901, 9.705], [9.777, 4.759, 12.055], [0.892, 1.212, 9.21], [1.892, 6.64, 9.251], [5.793, 7.773, 11.766], [8.359, 5.96, 17.867], [6.396, 6.218, 6.825], [2.438, 9.308, 12.114], [6.425, 4.864, 7.762], [9.197, 1.808, 7.851], [6.884, 8.885, 12.18], [5.918, 7.503, 7.681], [6.14, 3.351, 7.185], [2.119, 2.193, 7.136], [5.834, 2.175, 8.255], [2.916, 3.061, 9.506], [3.899, 4.96, 6.108], [3.639, 10.35, 12.086], [10.445, 3.09, 5.877], [4.702, 3.563, 6.436], [2.854, 8.008, 11.196], [3.09, 2.483, 11.949], [0.716, 6.841, 11.556], [9.146, 2.434, 12.771], [7.365, 3.788, 11.471], [4.3, 1.309, 11.944], [2.612, 5.139, 11.25], [9.309, 0.671, 10.475], [7.493, 2.953, 6.303], [6.319, 6.248, 11.587], [9.319, 9.454, 12.606], [10.139, 8.847, 10.037], [7.735, 6.079, 19.379], [9.209, 6.753, 8.669], [0.376, 6.528, 6.85], [5.028, 0.92, 8.919], [9.762, 6.82, 13.557], [9.854, 1.72, 9.333], [5.696, 10.062, 8.419], [9.309, 6.097, 7.221], [1.32, 4.409, 7.832], [10.449, 6.18, 14.864], [7.546, 10.495, 22.596], [5.811, 1.485, 20.609], [2.293, 2.759, 24.361], [5.797, 4.131, 22.886], [1.032, 8.335, 18.37], [2.33, 6.639, 20.66], [4.048, 6.714, 23.989], [5.662, 6.784, 20.423], [2.296, 4.129, 22.888], [7.79, 8.528, 16.589], [9.296, 9.381, 22.888], [1.566, 5.793, 17.341], [5.799, 5.569, 24.412], [7.43, 7.919, 20.291], [0.6, 7.794, 20.274], [7.545, 7.969, 22.404], [0.548, 6.716, 23.989], [0.543, 7.968, 22.404], [9.296, 8.01, 24.362], [2.255, 9.146, 20.68], [2.764, 5.128, 15.943], [5.798, 0.319, 24.411], [4.928, 2.914, 17.0], [9.265, 9.84, 16.429], [0.763, 3.56, 18.847], [9.281, 8.656, 20.708], [2.293, 8.009, 24.364], [4.549, 1.397, 18.354], [2.295, 9.38, 22.89], [7.548, 6.716, 23.988], [4.041, 7.968, 22.405], [2.998, 9.407, 16.507], [0.546, 1.466, 23.986], [0.546, 10.493, 22.598], [0.758, 2.276, 20.347], [6.448, 3.624, 18.376], [1.26, 0.884, 16.991], [3.844, 6.489, 18.694], [0.542, 2.717, 22.402], [9.295, 7.228, 17.516], [7.677, 1.264, 18.851], [2.145, 5.208, 19.269], [7.332, 2.826, 20.084], [9.296, 0.319, 24.412], [4.04, 2.717, 22.402], [5.964, 10.582, 19.148], [0.548, 5.245, 22.599], [2.297, 0.318, 24.412], [2.362, 3.838, 20.835], [5.794, 2.76, 24.357], [4.778, 4.928, 16.491], [5.55, 5.401, 18.911], [2.299, 5.568, 24.413], [4.047, 1.466, 23.987], [9.294, 2.76, 24.358], [4.047, 5.244, 22.598], [5.794, 8.01, 24.36], [9.297, 4.131, 22.886], [9.261, 3.56, 20.509], [7.547, 1.467, 23.985], [4.046, 10.493, 22.598], [7.262, 9.015, 18.576], [2.539, 1.342, 20.172], [5.796, 9.381, 22.887], [4.072, 2.577, 20.265], [7.542, 2.72, 22.401], [3.865, 3.981, 18.781], [3.948, 7.871, 20.236], [9.298, 5.569, 24.412], [10.555, 0.754, 19.404], [7.547, 5.246, 22.596], [9.066, 4.491, 17.902], [0.33, 2.929, 14.043], [1.218, 9.649, 15.413], [0.528, 7.248, 17.309], [8.668, 7.052, 11.092], [9.693, 2.713, 15.867], [5.74, 4.09, 20.714], [7.075, 2.164, 13.991], [3.563, 6.627, 14.932], [0.555, 7.442, 15.694], [9.286, 5.296, 15.531], [4.36, 8.931, 17.005], [1.996, 1.751, 15.944], [5.692, 8.497, 16.342], [5.774, 6.441, 15.047], [7.6, 0.146, 14.159], [2.243, 10.255, 18.575], [9.993, 4.455, 19.292], [1.474, 1.268, 14.556], [7.699, 8.072, 14.564], [9.385, 4.078, 16.421], [5.872, 9.283, 20.766], [3.507, 7.724, 13.875], [1.152, 5.032, 14.572], [4.349, 9.226, 18.662], [5.314, 1.687, 13.071], [0.116, 5.896, 19.681], [9.569, 1.141, 17.495]]}, "notes_on_the_results": {"known_limit": "Where our DFT code holds a lanthanide's 4f shell in the core, it uses pslibrary's PAW files with an added f projector. That projector was set by agreement with VASP, so a repeat in VASP isn't wholly independent. "}, "run_times": ["melt and quench of 2 cells with the learned potential PET-MAD, 64 runs (171 atoms): 2,297 to 5,352 s each on 4 vCPUs (AMD EPYC, Intel Xeon).", "r²SCAN relaxation in our DFT code, 128 runs (171 atoms): 134 to 730 s each on 16 vCPUs (AMD EPYC, Intel Xeon).", "HSE06 single point in our DFT code, 4 runs (171 atoms): 404 to 484 s each on 16 vCPUs (AMD EPYC)."]}